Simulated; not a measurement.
{"formula": "SrPd(SeO3)2", "space_group": "C2/c", "property": "refractive index and optical absorption", "method": {"name": "r²SCAN by independent particles, moved to HSE06's gap, without excitons, local fields, phonons or spin–orbit coupling", "program": "dft", "known_error": "In our tests on 54 crystals with direct gaps over 1.2 eV, it missed the refractive index measured below the gap by 3% on average, while Abbe numbers were about a quarter too high, and absorption near the edge was often only half the measured."}, "notes": ["If this gap lies between the filled and the empty d levels of Pd, excitations within that shell can absorb light far below it.", "The onsets share the error of HSE06's gap. We have no test on such crystals, and in our tests on nine compounds of Pd, Pt or Ir without moments, none an oxide, fluoride or chloride, HSE06 missed the measured gap by 0.3 eV on average, either way.", "Coordinates of k are in the reciprocal axes of the conventional cell.", "The remaining notes are on the crystal's structure and ground state.", "In our tests on compounds of Rh, Ir, Pd, Pt or Au with oxygen or a halogen, the gap in r²SCAN was typically 30 to 50% narrower than HSE06's, which may itself be too wide."], "values": {"refractive_index_at_long_wavelengths": 1.91, "electronic_permittivity": 3.64, "refractive_index_at_589_nm": 1.95, "refractive_index_at_589_nm_by_polarisation": {"at 30° from a": 1.8, "at 32° from c": 2.0, "along b": 2.04}, "birefringence_at_long_wavelengths": 0.212, "birefringence_at_589_nm": 0.239, "abbe_number": 28, "onset_of_direct_absorption_at_1_per_μm_eV": 3.9, "onset_above_band_gap_eV": 0.56, "onset_of_direct_absorption_at_10_per_μm_eV": 5.45, "direct_absorption_at_589_nm_per_μm": 0, "efficiency_of_an_ideal_solar_cell_0.5_μm_thick_by_direct_absorption_percent": 0.3}, "structure": {"cell": {"a": 8.161, "b": 5.187, "c": 15.038, "beta": 91.53}, "sites": [["Sr", "4e", 0, 0.0587, 0.25], ["Pd", "4a", 0, 0, 0], ["Se", "8f", 0.1423, 0.4924, 0.0946], ["O", "8f", 0.0484, 0.2122, 0.6099], ["O", "8f", 0.0325, 0.2977, 0.4147], ["O", "8f", 0.2005, 0.4278, 0.1993]], "relaxed_in": "r²SCAN", "starting_structure": "a guess, made by putting other elements into another crystal's structure, and relaxing or resizing it with learned potentials"}, "ground_state": {"method": "r²SCAN", "program": "dft", "energy_above_hull_meV_per_atom": 0, "magnetic_order": "none"}, "notes_on_the_results": {"notes": ["Every transition is moved up by 1.47 eV, which makes the least direct gap 3.67 eV, as in HSE06. The band gap in HSE06 is 3.33 eV, and without phonons nothing is absorbed between the two.", "The transition across r²SCAN's least direct gap, at a point near k = (0, 0.31, 0), is weak: its Kane energy 2|p|²/m is 0.02 eV, as a mean over polarisations. That is summed over the 2 transitions within about 0.03 eV of the lowest. The first transition at that point whose mean Kane energy is 1 eV or more lies 2.58 eV higher.", "Some polarisation reaches 1 per μm at 3.68 eV, and each has done so by 4.15 eV. But they don't all reach it at once until 5.41 eV.", "Up to 11 eV, the mean ε₂, smoothed, has peaks of 0.45 at 4.2 eV, 5.8 at 6.3 eV, 3.5 at 7.8 eV and 2.9 at 9.8 eV."]}, "run_times": {"this_property": ["HSE06 single point with band energies (20 atoms, 30 k-points, bands at 5 k-points): 34 s on 16 vCPUs (AMD EPYC).", "r²SCAN single point with independent-particle optics, 2 runs (20 atoms, 60 k-points): 29 s (1 k-point for the optics, 50 empty bands) and 11 min (86 empty bands) on 4 vCPUs (AMD EPYC).", "Together these used 57 vCPU-minutes."]}}